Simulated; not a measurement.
{"formula": "La4MgTi3O12", "space_group": "P-1", "property": "relaxed structure and formation energy", "method": {"name": "r²SCAN+U (U = 1.4 eV on Ti)", "program": "dft", "known_error": "On oxides and halides with a U in our tests, it missed measured formation enthalpies by 0.03 eV per atom and volumes by 1% on average. Its competing phases and elements may have used any of our builds. Put on one zero, their energies agreed within 0.13 meV per atom in nine of ten, but about one magnetic run in fifty ended in another state."}, "notes": ["A learned potential took the relaxation's first steps, and DFT finished it. No distortion of lower symmetry was looked for, except any that an order of spins or orbitals brings, so the crystal may be unstable against one.", "The hull is built from a list of measured and predicted phases of these elements, in the same method. Most of those were relaxed by a learned potential and then loosely by DFT, which in a few left the potential's cell as it was.", "The energies of the metals with a U, and of O₂, F₂ and Cl₂, each have a shift that is fitted to measured formation enthalpies.", "A label such as La1 counts that element's sites, in the structure's order.", "The formation energy is relative to double hcp La, hcp Mg, Ti's fitted energy and O₂'s fitted energy.", "In our tests on six oxides and oxyhalides of Ti or V with one d electron, the gap in r²SCAN with a U was 0.1 to 0.7 eV too narrow in three, but about 0.8 too wide in the three whose measured gaps are only 0.1 to 0.2 eV.", "r²SCAN+U can choose the wrong magnetic order, or give one to a crystal that really has none.", "A U can give moments to a compound with one d electron that really has none, as it does the metal SrVO₃, and VO₂, whose ions really pair."], "caution": "Some of these results are doubtful; see the notes after them.", "structure": {"cell": {"a": 5.6, "b": 5.631, "c": 7.894, "alpha": 89.15, "beta": 90, "gamma": 89.62}, "sites": [["La", "2i", 0.0107, 0.4543, 0.2476], ["La", "2i", 0.496, 0.9628, 0.2489], ["Mg", "1a", 0, 0, 0], ["Ti", "1b", 0, 0, 0.5], ["Ti", "1e", 0.5, 0.5, 0], ["Ti", "1h", 0.5, 0.5, 0.5], ["O", "2i", 0.0812, 0.9836, 0.7463], ["O", "2i", 0.2243, 0.7058, 0.0419], ["O", "2i", 0.2115, 0.6989, 0.4575], ["O", "2i", 0.2952, 0.204, 0.4574], ["O", "2i", 0.2929, 0.2215, 0.0432], ["O", "2i", 0.4191, 0.4868, 0.7569]], "relaxed_in": "r²SCAN+U (U = 1.4 eV on Ti)", "before_relaxation": {"source": "a calculated one from the Materials Project", "space_group": "P-1", "cell": {"a": 5.597, "b": 5.659, "c": 7.936, "alpha": 90.11, "beta": 90, "gamma": 90.17}, "sites": [["La", "2i", 0.0074, 0.4566, 0.246], ["La", "2i", 0.4933, 0.9614, 0.2465], ["Mg", "1a", 0, 0, 0], ["Ti", "1b", 0, 0, 0.5], ["Ti", "1e", 0.5, 0.5, 0], ["Ti", "1h", 0.5, 0.5, 0.5], ["O", "2i", 0.0818, 0.9777, 0.7452], ["O", "2i", 0.2105, 0.6977, 0.041], ["O", "2i", 0.2136, 0.7152, 0.4578], ["O", "2i", 0.2841, 0.2154, 0.46], ["O", "2i", 0.3011, 0.2109, 0.0427], ["O", "2i", 0.4238, 0.4821, 0.7514]]}}, "values": {"formation_energy_eV_per_atom": -3.594, "energy_above_hull_meV_per_atom": 2, "band_gap_eV": 0.76, "gap_is_direct": false, "least_direct_gap_eV": 0.83, "density_g_per_cm3": 6.11, "volume_Å3_per_atom": 12.44, "magnetic_order": "ferromagnetic", "kind_of_order_is_decided_in_this_method": false, "net_moment_μB_per_formula_unit": 2.0, "dimensions_of_bonding": 3, "is_polar": false, "nearest_neighbours_Å": {"Ti–O": 1.96, "Mg–O": 2.06, "La–O": 2.39}, "neighbours": {"La1": "10 O (8 at 2.43 to 2.80 and 2 at 3.20 to 3.21 Å) and 1 Ti at 3.22 Å [1 more O at 3.37 Å]", "La2": "9 O (8 at 2.39 to 2.80 and 1 at 3.14 Å) [2 more O at 3.25 to 3.33 Å]", "Mg": "6 O (2 at 2.06, 2 at 2.09 and 2 at 2.10 Å) [MgO₆ octahedron]", "Ti1 and Ti3": "6 O at 1.99 to 2.09 Å [TiO₆ octahedron]", "Ti2": "6 O (2 at 1.96, 2 at 1.97 and 2 at 1.98 Å) [TiO₆ octahedron]", "O1": "1 Ti at 2.00 Å, 1 Mg at 2.06 Å and 4 La (2 at 2.39 to 2.52 and 2 at 3.20 to 3.25 Å)", "O2 and O5": "1 Ti at 1.96 to 1.98 Å, 1 Mg at 2.09 to 2.10 Å and 3 La at 2.44 to 2.80 Å", "O3 and O4": "2 Ti at 1.99 to 2.09 Å (152° apart) and 3 La at 2.42 to 2.77 Å", "O6": "2 Ti at 1.97 and 2.08 Å (154° apart) and 4 La (2 at 2.43 to 2.57 and 2 at 3.14 to 3.21 Å)"}, "shortest_distances_of_other_pairs_Å": {"La–Mg": 3.24, "La–La": 3.87, "Mg–Ti": 3.95, "Ti–Ti": 3.95}, "lowest_mixture_of_other_formulas": [{"formula": "LaTiO3", "space_group": "Pnma", "share_of_atoms": 0.5, "formation_energy_eV_per_atom": -3.576, "structure_is_from": "the Materials Project"}, {"formula": "La2MgTiO6", "space_group": "P2_1/c", "share_of_atoms": 0.5, "formation_energy_eV_per_atom": -3.617, "structure_is_from": "the Materials Project"}], "energy_above_that_mixture_meV_per_atom": 2}, "notes_on_the_results": {"notes": ["Through its 10 O, La1 shares faces with 2 La, 1 Mg and 3 Ti, edges with 4 La, 1 Mg and 3 Ti, and corners with 8 La. Through its 9 O, La2 shares faces with 2 La and 2 Ti, edges with 4 La, 2 Mg and 4 Ti, and corners with 6 La. Through its 6 O, Mg shares faces with 2 La, edges with 6 La, and corners with 6 Ti. Through its 6 O, Ti1 shares faces with 2 La, edges with 6 La, and corners with 2 Mg and 4 Ti (Ti–O–Ti 152°). Through its 6 O, Ti2 shares faces with 4 La, edges with 4 La, and corners with 4 Mg and 2 Ti (Ti–O–Ti 154°). Through its 6 O, Ti3 shares faces with 4 La, edges with 4 La, and corners with 6 Ti (Ti–O–Ti 152 to 154°).", "Learned potentials relaxed some other structures of this formula and put them higher, and DFT didn't calculate them, so one may still be lower.", "The magnetic order is undecided, since the lowest states are too close to rank with confidence.", "The gap depends on the order: in r²SCAN+U and on the same k-points, another state, with opposed spins and no net moment, has a gap that is 0.09 eV wider.", "Occupations of the d shells' natural orbitals, out of 1 for each spin, with U = 1.4 eV on Ti: Ti1, majority 0.90, 0.25, 0.21, 0.14, 0.11 and minority 0.23, 0.20, 0.11, 0.10, 0.08; Ti2, majority 0.30, 0.29, 0.21, 0.17 × 2 and minority 0.30, 0.29, 0.17, 0.16, 0.15; Ti3, majority 0.90, 0.25, 0.21, 0.15, 0.13 and minority 0.23, 0.20, 0.11 × 2, 0.08.", "The electrons with a U may settle in several states, and this is the lowest that a search found in this cell.", "The band gap is indirect, from the zone-boundary point k = (0.5, 0.5, 0.5) to Γ. Both edges of the gap belong to the majority spin. The least direct gap within one spin lies at the zone-boundary point k = (0.5, 0.5, 0.5). Here k is in the reciprocal axes of the conventional cell."]}, "run_times": {"relaxation_and_ground_state": ["The learned potential PET-MAD, first guess at the structure, which DFT may not use (20 atoms): 13 s on 4 vCPUs (AMD EPYC).", "r²SCAN+U single point, 25 runs: from 10 s (20 atoms, 72 k-points, light settings) to 2.4 min (80 atoms, 48 k-points, spin-polarised) on 16 vCPUs (AMD EPYC), summing to 19 min.", "r²SCAN+U single point, 2 runs (20 atoms, 24 k-points, spin-polarised, light settings): 19 to 24 s each on 4 vCPUs (AMD EPYC).", "r²SCAN+U search for the lowest filling of the orbitals, 2 runs (20 atoms, 12 k-points, spin-polarised, light settings): 23 s to 3.7 min each on 4 vCPUs (AMD EPYC).", "r²SCAN+U relaxation, 2 runs (spin-polarised): 71 s (40 atoms, 36 k-points, 7 steps) and 2.0 min (20 atoms, 150 k-points, 10 steps) on 16 vCPUs (AMD EPYC).", "r²SCAN+U single point with band energies, 3 runs (20 atoms, 192 k-points, spin-polarised): from 33 s (bands at 15 k-points) to 70 s (bands at 274 k-points) on 16 vCPUs (AMD EPYC), summing to 2.4 min.", "Together these used 6.8 vCPU-hours."]}}